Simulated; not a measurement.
{"formula": "YCo2AsN", "space_group": "Cmcm", "property": "surface energy and work function", "of": {"face": "(0 0 1)", "termination": "half a plane of YAs, with Co at 1.36 Å beneath it as cut"}, "method": {"name": "r²SCAN on a slab", "program": "dft", "known_error": "In our r²SCAN tests on four faces of Fe and Ni, work functions were 0.25 to 1.0 eV too low, and Fe's mean surface energy matched measurement; other magnets' are untested."}, "notes": ["The slab was started in the crystal's magnetic order, and no other was tried at the face.", "The surface stress is rough: in our test on one face of a metal, it went from 0.8 to 1.9 N/m with the mesh and the thickness.", "The moments are sizes, for each element's outermost atoms, however deep those lie. Each is within a sphere whose radius is about 0.4 of its atom's shortest bond, so a change in that bond at the face changes the value by that alone.", "The cut leaves half of one plane on each side, and a face that ends in a whole plane can have very different values.", "The slab is bare and stoichiometric. A learned potential (PET-OMat) chose its cut and starting positions, from which r²SCAN relaxed it. A reconstruction may have been missed, and no other thickness was tried.", "The remaining notes are on the crystal's structure and ground state.", "r²SCAN can give a metal moments that are too large, or that the real one lacks, and can choose the wrong order.", "r²SCAN puts the magnetic metals Cr, Fe and Co too low in energy beside many of their compounds, so this crystal's energy above the hull may be too high."], "values": {"surface_energy_J_per_m2": 1.59, "work_function_eV": 3.46, "tensile_surface_stress_averaged_over_directions_N_per_m": 1.3, "outer_atoms_move_out_from_slab_middle_A": {"Y": -0.16, "As": 0.22}, "moment_within_spheres_of_topmost_atoms_μB": {"Co": 1.62}, "their_moment_within_spheres_in_the_crystal_μB": {"Co": 1.1}}, "structure": {"cell": {"a": 3.537, "b": 11.062, "c": 6.804}, "sites": [["Y", "4c", 0, 0.4643, 0.25], ["Co", "8f", 0, 0.1633, 0.0503], ["As", "4c", 0, 0.735, 0.25], ["N", "4a", 0, 0, 0]], "relaxed_in": "r²SCAN", "starting_structure": "a guess, made by putting other elements into another crystal's structure, and relaxing or resizing it with learned potentials", "slab": {"atoms": 40, "thickness_A": 13.6, "surface_cell": {"a": 5.81, "b": 7.07, "gamma": 107.7}}}, "ground_state": {"method": "r²SCAN", "program": "dft", "energy_above_hull_meV_per_atom": 83, "magnetic_order": "antiferromagnetic"}, "notes_on_the_results": {"notes": ["The cut breaks 20.4 Y–Co (3.05 to 3.13 Å), 15.3 Co–As (2.33 to 2.37 Å), 10.2 Y–N (2.49 Å), 10.2 Y–Y (3.49 to 3.54 Å), 5.1 Co–Co (2.72 Å) and 5.1 Y–As (3.09 Å) bonds per nm², for the two new faces together.", "Another cut of this face gives 1.76 J/m², as the mean of its two sides."]}, "run_times": {"this_property": ["The learned potential PET-OMat, first guess at the structure, which DFT may not use (10 atoms): 17 s on 4 vCPUs (AMD EPYC).", "The learned potential PET-OMat, screening and relaxations of candidate slabs, 3 runs (at most 96 atoms): from 34 s (1 face) to 5.8 min (14 faces) on 16 vCPUs, summing to 7.2 min.", "r²SCAN relaxation in a fixed cell, 4 runs (spin-polarised, cell with vacuum): from 1.9 min (20 atoms, 121 k-points, 9 steps) to 9.8 min (50 atoms, 28 k-points, 13 steps) on 16 vCPUs (AMD EPYC), summing to 19 min.", "r²SCAN single point, 8 runs (spin-polarised): from 45 s (10 atoms, 2,560 k-points) to 3.5 min (40 atoms, 80 k-points, cell with vacuum) on 16 vCPUs, summing to 17 min.", "Together these used 12 vCPU-hours.", "These runs were for 4 cuts of its faces together."]}}